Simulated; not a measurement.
{"material": "amorphous TiO₂ on GaP", "family": "amorphous insulators on silicon, germanium and other cubic channels", "design": {"channel": "GaP", "host": "Ti", "guest": null, "share": 0.3, "nitrogen": 0}, "what": "one periodic stack of amorphous TiO₂ and GaP(001), with two interfaces", "formula": "Ga48Ti40O92P40", "method": "A stack is periodic, with two abrupt interfaces on GaP(001), and has no native oxide, interlayer, hydrogen or fixed charge. Both of the channel's faces end in Ga. The insulator has just enough extra anions to take the electrons of the faces' cut bonds. The insulator was melted and quenched between the faces by the learned potential PET-MAD, with every mass set to 25 u, under restraints that keep the channel whole, its back bonds free of anions, the anions apart and the film unpolarised. Then r²SCAN relaxed it for up to about eight steps at one k-point, with the channel's inner planes held, and lined up the two sides by the potentials at their atoms. The insulator's edges are medians over 6 cells of the glass alone, which PET-MAD quenched and r²SCAN relaxed. They are from PBE0 with 1/ε∞ of exact exchange, in one snapshot of PET-MAD's zero-point and 300 K vibrations. The channel's edges are HSE06's at r²SCAN's lattice, with the valence edge raised as spin–orbit coupling raises r²SCAN's. The code is our DFT code, but for the channel's lattice and spin–orbit shift and the glass's ε∞, which are VASP's.", "check_against_measurements": {"summary": "This method failed its check, against internal photoemission from one group on 12 channels and photoemission from seven groups on silicon. Between channels, a change in the insulator's conduction edge over the channel's valence edge was 0.68 eV off (root mean square), where 0.5 was allowed and predicting no change gives 0.70. A change of insulator was 0.69 eV off for electrons, against 0.64, and 0.87 for holes, against 0.92. Without silica, both were about twice as far off as predicting no change. Against internal photoemission, the conduction edges of insulators other than silica lay 0.5 eV too low on silicon, on average, and 0.5 eV too high on germanium. Barriers for holes were 0.7 eV too high on average, and Al₂O₃'s and HfO₂'s on silicon 0.9 to 2.3 eV too high. Nine of the alloy channels weren't compared, SiGe among them. The channel's gap, which the barrier for electrons subtracts, is unchecked, as are the density, the permittivity and the bonds.", "properties": {}}, "caveats": ["The potential feels no long-range field, and it sets where the ions near the interface end up, and so the interface's dipole. Melting eight pairs again in r²SCAN moved their mean barriers by up to 0.7 eV, and the standard errors leave that out.", "A stack has a gap if r²SCAN gives it over 0.3 eV at its one k-point. The others are averaged in, and the mean is unsound if they are the majority.", "By our own rule, a cell is partly crystallised if its cations' strongest Bragg peak is over half a perfect crystal's. Glassy ones have 0.15 to 0.4 of it, and some lie between.", "The hybrid's gaps of these glasses can miss those of real films by about 2 eV either way. Silica's is 9.9 eV against a measured 8.9 (Afanas'ev and Stesmans, 2000)."], "this_stack": {"electron_barrier_ev": -0.297, "hole_barrier_ev": 2.721, "r2scan_gap_at_one_k_point_ev": 1.2}, "mean_of_all_stacks": {"electron_barrier_ev": -0.018, "hole_barrier_ev": 2.441, "percent_with_a_gap": 100.0}, "partly_crystallised": false, "strongest_bragg_peak_of_the_cations": 0.247, "mean_atom_of_the_channel_faces": {"bonds_to_insulator_anions": 2.0, "bonds_to_insulator_cations": 0.125, "bonds_along_the_face": 0.0, "share_with_under_four_bonds": 0.0}, "largest_force_left_ev_angstrom": 0.12, "quench_ps": 13.8, "structure_from_learned_potential": {"lattice_angstrom": [[10.9, 0.0, 0.0], [0.0, 10.9, 0.0], [0.0, 0.0, 30.22]], "sites_fractional": [["Ga", 0.9888, 0.9832, 0.451], ["Ga", 0.2651, 0.2769, 0.4499], ["Ga", 0.0131, 0.5135, 0.4503], ["Ga", 0.2309, 0.7193, 0.4473], ["Ga", 0.4405, 0.9594, 0.4596], ["Ga", 0.7919, 0.2948, 0.4565], ["Ga", 0.4823, 0.4761, 0.4461], ["Ga", 0.7673, 0.7627, 0.4431], ["P", 0.1244, 0.3781, 0.4041], ["P", 0.3679, 0.1163, 0.4106], ["P", 0.124, 0.8711, 0.4059], ["P", 0.3733, 0.6169, 0.4026], ["P", 0.6362, 0.3715, 0.4072], ["P", 0.8781, 0.1321, 0.4104], ["P", 0.6121, 0.8799, 0.4114], ["P", 0.877, 0.6224, 0.4028], ["Ga", 0.0009, 0.2488, 0.3615], ["Ga", 0.2477, 0.9984, 0.3615], ["Ga", 0.0004, 0.7508, 0.3597], ["Ga", 0.2478, 0.4978, 0.3588], ["Ga", 0.5037, 0.2428, 0.3643], ["Ga", 0.7462, 0.0057, 0.3644], ["Ga", 0.4991, 0.7496, 0.3619], ["Ga", 0.7481, 0.4984, 0.36], ["P", 0.125, 0.125, 0.3156], ["P", 0.375, 0.375, 0.3156], ["P", 0.125, 0.625, 0.3156], ["P", 0.375, 0.875, 0.3156], ["P", 0.625, 0.125, 0.3156], ["P", 0.875, 0.375, 0.3156], ["P", 0.625, 0.625, 0.3156], ["P", 0.875, 0.875, 0.3156], ["Ga", 0.0, 0.0, 0.2705], ["Ga", 0.25, 0.25, 0.2705], ["Ga", 0.0, 0.5, 0.2705], ["Ga", 0.25, 0.75, 0.2705], ["Ga", 0.5, 0.0, 0.2705], ["Ga", 0.75, 0.25, 0.2705], ["Ga", 0.5, 0.5, 0.2705], ["Ga", 0.75, 0.75, 0.2705], ["P", 0.125, 0.375, 0.2254], ["P", 0.375, 0.125, 0.2254], ["P", 0.125, 0.875, 0.2254], ["P", 0.375, 0.625, 0.2254], ["P", 0.625, 0.375, 0.2254], ["P", 0.875, 0.125, 0.2254], ["P", 0.625, 0.875, 0.2254], ["P", 0.875, 0.625, 0.2254], ["Ga", 0.0, 0.25, 0.1803], ["Ga", 0.25, 0.0, 0.1803], ["Ga", 0.0, 0.75, 0.1803], ["Ga", 0.25, 0.5, 0.1803], ["Ga", 0.5, 0.25, 0.1803], ["Ga", 0.75, 0.0, 0.1803], ["Ga", 0.5, 0.75, 0.1803], ["Ga", 0.75, 0.5, 0.1803], ["P", 0.125, 0.125, 0.1353], ["P", 0.375, 0.375, 0.1353], ["P", 0.125, 0.625, 0.1353], ["P", 0.375, 0.875, 0.1353], ["P", 0.625, 0.125, 0.1353], ["P", 0.875, 0.375, 0.1353], ["P", 0.625, 0.625, 0.1353], ["P", 0.875, 0.875, 0.1353], ["Ga", 0.0059, 0.9947, 0.0926], ["Ga", 0.2519, 0.2546, 0.0878], ["Ga", 0.001, 0.496, 0.0887], ["Ga", 0.2564, 0.7432, 0.0895], ["Ga", 0.5069, 0.9939, 0.0906], ["Ga", 0.7544, 0.2459, 0.09], ["Ga", 0.4952, 0.4971, 0.088], ["Ga", 0.7529, 0.7474, 0.0899], ["P", 0.1203, 0.3703, 0.0389], ["P", 0.3939, 0.1288, 0.0458], ["P", 0.1312, 0.8735, 0.0475], ["P", 0.3706, 0.621, 0.0394], ["P", 0.6246, 0.3668, 0.0464], ["P", 0.8863, 0.1153, 0.0473], ["P", 0.6264, 0.8681, 0.0437], ["P", 0.8788, 0.6246, 0.0453], ["Ga", 0.0223, 0.2096, 0.9967], ["Ga", 0.2597, 0.0072, 0.0092], ["Ga", 0.9992, 0.7608, 0.0018], ["Ga", 0.2108, 0.5277, 0.9944], ["Ga", 0.5412, 0.2192, 0.9969], ["Ga", 0.7685, 0.984, 0.0032], ["Ga", 0.5301, 0.7181, 0.997], ["Ga", 0.7379, 0.5065, 0.0042], ["O", 0.2289, 0.754, 0.5537], ["O", 0.1072, 0.1535, 0.8], ["O", 0.1771, 0.2326, 0.4984], ["Ti", 0.7335, 0.7834, 0.6409], ["O", 0.6279, 0.9221, 0.6483], ["O", 0.0346, 0.0316, 0.5062], ["O", 0.0572, 0.5093, 0.6783], ["O", 0.976, 0.5769, 0.5539], ["Ti", 0.9304, 0.2386, 0.6148], ["O", 0.8865, 0.3934, 0.6128], ["O", 0.2812, 0.9575, 0.8767], ["O", 0.4998, 0.7632, 0.7621], ["Ti", 0.3077, 0.0069, 0.737], ["O", 0.145, 0.1041, 0.9774], ["Ti", 0.7334, 0.0554, 0.6643], ["O", 0.4113, 0.9087, 0.5994], ["O", 0.0132, 0.7504, 0.7182], ["O", 0.4447, 0.8184, 0.8506], ["O", 0.8615, 0.9153, 0.6477], ["O", 0.9345, 0.1982, 0.9441], ["O", 0.8996, 0.9494, 0.8728], ["O", 0.8039, 0.6648, 0.6784], ["O", 0.7348, 0.2268, 0.5077], ["O", 0.7794, 0.1455, 0.6035], ["O", 0.5797, 0.5477, 0.7366], ["Ti", 0.4339, 0.2904, 0.7968], ["O", 0.7897, 0.3905, 0.9634], ["Ti", 0.3803, 0.8153, 0.5419], ["O", 0.3149, 0.9568, 0.9543], ["O", 0.5785, 0.4147, 0.6591], ["O", 0.2116, 0.1365, 0.7056], ["Ti", 0.6951, 0.1292, 0.5515], ["O", 0.0178, 0.3026, 0.7373], ["O", 0.2261, 0.4873, 0.9358], ["O", 0.0825, 0.7446, 0.6346], ["O", 0.4942, 0.7955, 0.9455], ["O", 0.9701, 0.2667, 0.5533], ["O", 0.9314, 0.9715, 0.7806], ["Ti", 0.0264, 0.8379, 0.7751], ["Ti", 0.5054, 0.8918, 0.7959], ["O", 0.5832, 0.6918, 0.6565], ["Ti", 0.4069, 0.0724, 0.5793], ["O", 0.0096, 0.5422, 0.7674], ["O", 0.434, 0.9858, 0.5216], ["Ti", 0.1348, 0.5978, 0.9061], ["O", 0.0677, 0.8775, 0.9315], ["O", 0.129, 0.7093, 0.8045], ["O", 0.3279, 0.9442, 0.7968], ["Ti", 0.6345, 0.6184, 0.5356], ["O", 0.3372, 0.635, 0.8057], ["Ti", 0.1061, 0.6663, 0.5792], ["O", 0.3695, 0.9005, 0.6943], ["O", 0.2307, 0.6439, 0.7239], ["Ti", 0.1753, 0.4297, 0.6459], ["O", 0.2386, 0.7181, 0.8876], ["Ti", 0.6148, 0.1417, 0.742], ["O", 0.3238, 0.385, 0.6682], ["O", 0.749, 0.7761, 0.8921], ["Ti", 0.4513, 0.8138, 0.6509], ["Ti", 0.8317, 0.8371, 0.5345], ["O", 0.7386, 0.716, 0.5019], ["O", 0.1848, 0.5256, 0.5981], ["Ti", 0.887, 0.4394, 0.5508], ["O", 0.3882, 0.3642, 0.472], ["Ti", 0.9786, 0.0476, 0.833], ["O", 0.3522, 0.8141, 0.4779], ["Ti", 0.9498, 0.5921, 0.711], ["O", 0.8983, 0.4154, 0.4829], ["Ti", 0.0958, 0.152, 0.5379], ["O", 0.2425, 0.1083, 0.5738], ["O", 0.4885, 0.2504, 0.9405], ["Ti", 0.0114, 0.911, 0.62], ["Ti", 0.1952, 0.7807, 0.6879], ["O", 0.4787, 0.4398, 0.8109], ["Ti", 0.2458, 0.084, 0.8329], ["O", 0.1159, 0.9191, 0.8237], ["O", 0.1205, 0.6215, 0.4756], ["O", 0.3702, 0.2073, 0.8536], ["O", 0.6327, 0.6043, 0.9773], ["O", 0.3158, 0.158, 0.7767], ["Ti", 0.5209, 0.1908, 0.8869], ["O", 0.3734, 0.1508, 0.6387], ["O", 0.1101, 0.2728, 0.6358], ["Ti", 0.7611, 0.2928, 0.826], ["O", 0.5399, 0.1658, 0.57], ["O", 0.689, 0.2611, 0.8845], ["Ti", 0.8639, 0.3031, 0.7192], ["O", 0.4986, 0.0237, 0.7512], ["O", 0.6655, 0.9103, 0.8123], ["O", 0.8708, 0.1913, 0.6747], ["O", 0.1148, 0.1065, 0.8773], ["O", 0.0994, 0.5081, 0.8521], ["O", 0.0305, 0.0769, 0.6034], ["Ti", 0.7402, 0.7745, 0.8331], ["Ti", 0.1983, 0.1165, 0.6406], ["Ti", 0.6576, 0.5452, 0.6865], ["O", 0.8892, 0.7297, 0.8061], ["O", 0.7372, 0.9694, 0.5388], ["O", 0.8402, 0.4434, 0.8305], ["O", 0.0918, 0.6441, 0.9713], ["Ti", 0.2041, 0.568, 0.7757], ["O", 0.9692, 0.668, 0.8893], ["Ti", 0.4688, 0.2958, 0.6731], ["O", 0.7515, 0.2593, 0.7613], ["Ti", 0.9586, 0.5679, 0.8289], ["O", 0.1622, 0.9511, 0.6509], ["O", 0.4951, 0.708, 0.5562], ["Ti", 0.1672, 0.2475, 0.7551], ["Ti", 0.9031, 0.8204, 0.9109], ["O", 0.1724, 0.898, 0.737], ["O", 0.3222, 0.7176, 0.6492], ["O", 0.6901, 0.1301, 0.9757], ["O", 0.5623, 0.5552, 0.4905], ["Ti", 0.1626, 0.0038, 0.9238], ["O", 0.5805, 0.2111, 0.8113], ["O", 0.7353, 0.0346, 0.7229], ["Ti", 0.5105, 0.6031, 0.7897], ["O", 0.6389, 0.644, 0.8229], ["O", 0.6052, 0.1675, 0.6779], ["O", 0.7476, 0.7461, 0.5836], ["Ti", 0.2585, 0.7966, 0.8357], ["O", 0.8131, 0.4611, 0.7082], ["O", 0.9802, 0.834, 0.5662], ["Ti", 0.7811, 0.2466, 0.9393], ["O", 0.2448, 0.3922, 0.7715], ["O", 0.8763, 0.186, 0.8346], ["O", 0.8654, 0.8568, 0.9734], ["O", 0.8813, 0.8642, 0.4729], ["O", 0.4835, 0.2784, 0.7338], ["O", 0.5321, 0.0311, 0.8969], ["Ti", 0.4322, 0.897, 0.908], ["O", 0.7296, 0.4887, 0.5546]]}, "structure_after_r2scan": {"lattice_angstrom": [[10.9, 0.0, 0.0], [0.0, 10.9, 0.0], [0.0, 0.0, 30.22]], "sites_fractional": [["Ga", 0.9887, 0.9878, 0.4509], ["Ga", 0.2662, 0.2816, 0.4494], ["Ga", 0.0153, 0.5193, 0.4499], ["Ga", 0.2329, 0.7231, 0.4477], ["Ga", 0.4404, 0.9643, 0.4593], ["Ga", 0.7937, 0.3008, 0.4556], ["Ga", 0.4822, 0.4787, 0.4461], ["Ga", 0.766, 0.7674, 0.4429], ["P", 0.1242, 0.381, 0.404], ["P", 0.367, 0.1195, 0.4104], ["P", 0.1243, 0.8742, 0.4065], ["P", 0.3734, 0.6196, 0.4027], ["P", 0.6362, 0.375, 0.4072], ["P", 0.8779, 0.1357, 0.4103], ["P", 0.6108, 0.883, 0.4111], ["P", 0.8764, 0.6262, 0.4032], ["Ga", 0.0017, 0.2502, 0.3611], ["Ga", 0.2484, 0.9995, 0.3613], ["Ga", 0.0014, 0.7523, 0.3598], ["Ga", 0.2487, 0.4994, 0.3586], ["Ga", 0.5039, 0.2447, 0.364], ["Ga", 0.7469, 0.0068, 0.3642], ["Ga", 0.4999, 0.7508, 0.3616], ["Ga", 0.7494, 0.5001, 0.3598], ["P", 0.125, 0.125, 0.3156], ["P", 0.375, 0.375, 0.3156], ["P", 0.125, 0.625, 0.3156], ["P", 0.375, 0.875, 0.3156], ["P", 0.625, 0.125, 0.3156], ["P", 0.875, 0.375, 0.3156], ["P", 0.625, 0.625, 0.3156], ["P", 0.875, 0.875, 0.3156], ["Ga", 0.0, 0.0, 0.2705], ["Ga", 0.25, 0.25, 0.2705], ["Ga", 0.0, 0.5, 0.2705], ["Ga", 0.25, 0.75, 0.2705], ["Ga", 0.5, 0.0, 0.2705], ["Ga", 0.75, 0.25, 0.2705], ["Ga", 0.5, 0.5, 0.2705], ["Ga", 0.75, 0.75, 0.2705], ["P", 0.125, 0.375, 0.2254], ["P", 0.375, 0.125, 0.2254], ["P", 0.125, 0.875, 0.2254], ["P", 0.375, 0.625, 0.2254], ["P", 0.625, 0.375, 0.2254], ["P", 0.875, 0.125, 0.2254], ["P", 0.625, 0.875, 0.2254], ["P", 0.875, 0.625, 0.2254], ["Ga", 0.0, 0.25, 0.1803], ["Ga", 0.25, 0.0, 0.1803], ["Ga", 0.0, 0.75, 0.1803], ["Ga", 0.25, 0.5, 0.1803], ["Ga", 0.5, 0.25, 0.1803], ["Ga", 0.75, 0.0, 0.1803], ["Ga", 0.5, 0.75, 0.1803], ["Ga", 0.75, 0.5, 0.1803], ["P", 0.125, 0.125, 0.1353], ["P", 0.375, 0.375, 0.1353], ["P", 0.125, 0.625, 0.1353], ["P", 0.375, 0.875, 0.1353], ["P", 0.625, 0.125, 0.1353], ["P", 0.875, 0.375, 0.1353], ["P", 0.625, 0.625, 0.1353], ["P", 0.875, 0.875, 0.1353], ["Ga", 0.0042, 0.9967, 0.0927], ["Ga", 0.2507, 0.2562, 0.0878], ["Ga", 0.9999, 0.4975, 0.0889], ["Ga", 0.2539, 0.7458, 0.0894], ["Ga", 0.5046, 0.9962, 0.0908], ["Ga", 0.7514, 0.2488, 0.0905], ["Ga", 0.492, 0.5005, 0.0881], ["Ga", 0.75, 0.7496, 0.0904], ["P", 0.1196, 0.3755, 0.0382], ["P", 0.3917, 0.1306, 0.0456], ["P", 0.127, 0.8748, 0.0469], ["P", 0.3687, 0.6259, 0.0383], ["P", 0.6208, 0.3697, 0.0466], ["P", 0.8836, 0.1193, 0.0479], ["P", 0.6238, 0.8701, 0.0438], ["P", 0.8727, 0.6241, 0.0457], ["Ga", 0.0176, 0.2158, 0.9976], ["Ga", 0.2545, 0.0101, 0.0092], ["Ga", 0.9904, 0.7607, 0.0032], ["Ga", 0.2071, 0.5354, 0.9936], ["Ga", 0.5374, 0.2233, 0.997], ["Ga", 0.7645, 0.9889, 0.0043], ["Ga", 0.5279, 0.7244, 0.9954], ["Ga", 0.73, 0.5103, 0.0036], ["O", 0.2238, 0.7667, 0.5552], ["O", 0.1013, 0.1659, 0.7984], ["O", 0.1723, 0.2451, 0.4976], ["Ti", 0.7282, 0.8017, 0.64], ["O", 0.6242, 0.9439, 0.6445], ["O", 0.031, 0.0422, 0.5059], ["O", 0.0383, 0.5241, 0.678], ["O", 0.9716, 0.5918, 0.5521], ["Ti", 0.9254, 0.2576, 0.6142], ["O", 0.882, 0.4119, 0.6115], ["O", 0.275, 0.9758, 0.8758], ["O", 0.4922, 0.7894, 0.7617], ["Ti", 0.3035, 0.0264, 0.736], ["O", 0.1437, 0.1141, 0.9783], ["Ti", 0.7252, 0.0758, 0.6619], ["O", 0.4038, 0.9256, 0.5996], ["O", 0.9974, 0.7673, 0.7193], ["O", 0.4361, 0.8334, 0.8503], ["O", 0.8555, 0.9329, 0.6468], ["O", 0.9313, 0.1992, 0.9447], ["O", 0.8938, 0.9677, 0.873], ["O", 0.7939, 0.6814, 0.6782], ["O", 0.7326, 0.2381, 0.5072], ["O", 0.7759, 0.1604, 0.6025], ["O", 0.5722, 0.5735, 0.7369], ["Ti", 0.4264, 0.3113, 0.7971], ["O", 0.7891, 0.3935, 0.9646], ["Ti", 0.3751, 0.8273, 0.5424], ["O", 0.3097, 0.9687, 0.9532], ["O", 0.565, 0.4365, 0.6593], ["O", 0.2055, 0.1512, 0.705], ["Ti", 0.6913, 0.1409, 0.5506], ["O", 0.0098, 0.3191, 0.7364], ["O", 0.2253, 0.5015, 0.9341], ["O", 0.07, 0.7581, 0.6347], ["O", 0.4932, 0.8118, 0.9452], ["O", 0.965, 0.2811, 0.5529], ["O", 0.9235, 0.9883, 0.7806], ["Ti", 0.0142, 0.8521, 0.7763], ["Ti", 0.5006, 0.9132, 0.7983], ["O", 0.5753, 0.7171, 0.6577], ["Ti", 0.4011, 0.0875, 0.5777], ["O", 0.9943, 0.5577, 0.7684], ["O", 0.4263, 0.9979, 0.5215], ["Ti", 0.1322, 0.6119, 0.9059], ["O", 0.0646, 0.8949, 0.9294], ["O", 0.1153, 0.7241, 0.8055], ["O", 0.3204, 0.9641, 0.7965], ["Ti", 0.6275, 0.629, 0.535], ["O", 0.3246, 0.6612, 0.8036], ["Ti", 0.0977, 0.6804, 0.5792], ["O", 0.3969, 0.9613, 0.693], ["O", 0.2085, 0.647, 0.7236], ["Ti", 0.1641, 0.4471, 0.6484], ["O", 0.2321, 0.7358, 0.8871], ["Ti", 0.6121, 0.163, 0.74], ["O", 0.3106, 0.4017, 0.6724], ["O", 0.7453, 0.7926, 0.8936], ["Ti", 0.4487, 0.8465, 0.6534], ["Ti", 0.8273, 0.8482, 0.5338], ["O", 0.7332, 0.7262, 0.5021], ["O", 0.1778, 0.5432, 0.6011], ["Ti", 0.8829, 0.4529, 0.5487], ["O", 0.389, 0.3674, 0.4727], ["Ti", 0.9721, 0.065, 0.8332], ["O", 0.3528, 0.8206, 0.4787], ["Ti", 0.9341, 0.6054, 0.7121], ["O", 0.8976, 0.4233, 0.4825], ["Ti", 0.0902, 0.1649, 0.5368], ["O", 0.2341, 0.1199, 0.5732], ["O", 0.4864, 0.2617, 0.9405], ["Ti", 0.0053, 0.9285, 0.6191], ["Ti", 0.1696, 0.7868, 0.6893], ["O", 0.4595, 0.4659, 0.8076], ["Ti", 0.2415, 0.103, 0.8323], ["O", 0.1081, 0.934, 0.8229], ["O", 0.124, 0.6243, 0.476], ["O", 0.362, 0.2235, 0.8533], ["O", 0.6287, 0.6096, 0.9751], ["O", 0.3096, 0.1786, 0.7758], ["Ti", 0.5165, 0.2073, 0.8862], ["O", 0.364, 0.1752, 0.6361], ["O", 0.1025, 0.2899, 0.6363], ["Ti", 0.7547, 0.3107, 0.8284], ["O", 0.5368, 0.1773, 0.5693], ["O", 0.689, 0.2701, 0.8865], ["Ti", 0.8546, 0.3211, 0.7197], ["O", 0.5019, 0.0542, 0.7597], ["O", 0.66, 0.9282, 0.816], ["O", 0.8603, 0.2144, 0.674], ["O", 0.1091, 0.1242, 0.8763], ["O", 0.0955, 0.5247, 0.851], ["O", 0.0244, 0.0942, 0.6036], ["Ti", 0.7309, 0.7896, 0.8351], ["Ti", 0.1911, 0.132, 0.6391], ["Ti", 0.6456, 0.5673, 0.6862], ["O", 0.88, 0.7488, 0.807], ["O", 0.7331, 0.9809, 0.5377], ["O", 0.8322, 0.4617, 0.8328], ["O", 0.0872, 0.6522, 0.9704], ["Ti", 0.1908, 0.5814, 0.7774], ["O", 0.9648, 0.6827, 0.8894], ["Ti", 0.4574, 0.3147, 0.6735], ["O", 0.7441, 0.2743, 0.7626], ["Ti", 0.9516, 0.5854, 0.8305], ["O", 0.1547, 0.9665, 0.6507], ["O", 0.4908, 0.7215, 0.5567], ["Ti", 0.1597, 0.263, 0.7539], ["Ti", 0.9016, 0.8365, 0.9115], ["O", 0.1758, 0.9052, 0.7348], ["O", 0.3148, 0.755, 0.6582], ["O", 0.6847, 0.1335, 0.9763], ["O", 0.5563, 0.567, 0.49], ["Ti", 0.1577, 0.0227, 0.9233], ["O", 0.5744, 0.2484, 0.8167], ["O", 0.729, 0.0531, 0.7206], ["Ti", 0.4997, 0.6289, 0.7894], ["O", 0.6276, 0.6604, 0.8241], ["O", 0.5954, 0.186, 0.6766], ["O", 0.7438, 0.7586, 0.5839], ["Ti", 0.2483, 0.8151, 0.835], ["O", 0.7995, 0.4785, 0.7091], ["O", 0.9762, 0.8488, 0.5656], ["Ti", 0.778, 0.2495, 0.9409], ["O", 0.2304, 0.4086, 0.7725], ["O", 0.8731, 0.2049, 0.8344], ["O", 0.8644, 0.864, 0.9735], ["O", 0.8804, 0.8692, 0.473], ["O", 0.4786, 0.2979, 0.7342], ["O", 0.5244, 0.0463, 0.8942], ["Ti", 0.4257, 0.9117, 0.9081], ["O", 0.7255, 0.5003, 0.5531]]}, "definitions": "The barrier for holes is the channel's valence edge less the insulator's, and that for electrons is the insulator's conduction edge less the channel's. By our own rule, the glass's valence edge passes over one filled level for every 20 anions, which in oxides usually puts it 0.2 to 0.7 eV under the highest, and with nitrogen can put it further. Its conduction edge passes over up to as many empty levels that are spread over fewer than ten atoms.", "run_times": ["r²SCAN and HSE06 on the channel's crystal in our DFT code (8 atoms): 15 s on 16 vCPUs (AMD EPYC).", "melt, quench and vibrations of the glass with PET-MAD, 6 runs (105 atoms): 1,273 to 3,228 s each on 4 vCPUs (AMD EPYC, Intel Xeon).", "r²SCAN relaxation of the glass in our DFT code, 6 runs (105 atoms): 143 to 1,404 s each on 16 vCPUs (AMD EPYC, Intel Xeon).", "levels of the glass in our DFT code, once with HSE06 and twice with dielectric-dependent PBE0, 6 runs (105 atoms): 282 to 732 s each on 16 vCPUs (AMD EPYC).", "melt and quench of the insulator on the channel with PET-MAD, 10 runs (220 atoms): 542 to 1,362 s each on 16 vCPUs (Intel Xeon).", "r²SCAN relaxation of the stack in our DFT code, 10 runs (220 atoms): 165 to 493 s each on 16 vCPUs (AMD EPYC, Intel Xeon)."]}